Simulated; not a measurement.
{"material": "amorphous SiO₂/largely crystalline HfO₂ with an oxide layer of 75% Ba and 25% Dy", "family": "dipole layers between amorphous silica and largely crystalline hafnia", "design": {"dopant": "Ba", "codopant": "Dy", "share": 25}, "added_cations_1e14_per_cm2": {"Ba": 5.44, "Dy": 1.81}, "method": "Learned potentials made this structure. NEP89 quenched the two films, and PET-MAD relaxed them, and then, with every mass set to 25 u, melted the middle of the stack at 5000 K, held it at 3200 K for 4.5 ps, cooled it to 1400 K in 9 ps and then to 100 K, and relaxed it. r²SCAN in our DFT code at 500 eV (PAW, Γ point, dipole correction) then relaxed it for up to 12 steps, towards 0.12 eV/Å. Atoms tagged 0 stayed where the potentials put them, and those tagged 2 moved as one body. The undoped stacks' and crystalline oxides' values were calculated beforehand in our DFT code, with the same PAW files. A threshold shift is the vacuum step of a blank, which is the same stack with a layer of HfO₂, less this stack's. The learned potential is poor for open 4f shells, so it melted Y in place of Dy, and only the DFT relaxation tells the two apart. There Dy is trivalent, with its 4f electrons held in the core, so their levels are left out of the gap.", "check_against_measurements": "This method missed its check: for six elements, differences between mean shifts were 0.32 V off, where 0.25 was allowed and predicting no change gives 0.44. That supports a large change's direction, and not its size. The other quantities are unchecked. No measured shift was compared for Ba. Measured with Dy alone, in other stacks: about −0.25 V from a 1 nm cap, of which an unknown share reached the interface (Van Elshocht et al., Journal of Vacuum Science and Technology B 27, 209, 2009).", "limits": "There is no silicon channel, gate metal or fixed charge, and the layer was put at the interface by hand. The potentials have no explicit long-range electrostatics. PET-MAD's energies favour large dipoles more than r²SCAN's do, so it probably exaggerates differences between layers. The slab's free faces can set its gap. The melt's height is fixed by an assumed volume for each oxide, which the added thickness mostly repeats.", "note": "This is one small glass. Its step scatters from glass to glass by 0.6 to 1.2 V, depending on the layer, so only the mean of many is a prediction. A state's shares are as our DFT code divides it among the atoms, and another division would give other shares.", "caution": "Some of these results are doubtful; see the notes after them.", "zero_of_the_shifts": "The blank only adds HfO₂ to HfO₂, which should shift nothing, yet its vacuum step lies 0.26 ± 0.05 V from that of the stack with no layer, for an unknown cause. So the zero of these shifts is unsure by about that much, and those from the blank were mostly more negative than the measured ones.", "threshold_shift_of_all_cells_V": {"mean": -1.202, "standard_error": 0.08, "cells": 128, "mean_from_the_stack_with_no_layer": -0.937}, "r2SCAN": {"vacuum_step_hafnia_less_silica_eV": -1.085, "slab_gap_eV": 4.158, "highest_filled_state_shares": {"O": 0.95, "Si": 0.04, "Hf": 0.0, "Ba": 0.01, "Dy": 0.0}, "lowest_empty_state_shares": {"O": 0.39, "Si": 0.0, "Hf": 0.6, "Ba": 0.0, "Dy": 0.0}, "threshold_shift_V": -0.06, "largest_force_left_eV_per_angstrom": 0.101, "dopants": {"Ba": {"effective_coordination_number": 6.17, "oxygen_bond_angstrom": 2.753, "share_of_its_oxygens_on_Si": 0.79, "share_of_its_oxygens_on_Hf": 0.39}, "Dy": {"effective_coordination_number": 5.57, "oxygen_bond_angstrom": 2.246, "share_of_its_oxygens_on_Si": 0.42, "share_of_its_oxygens_on_Hf": 0.58}}, "Si_O_Si_bridges": 40, "oxygens_on_one_Si": 16, "O_O_bonds": 0}, "structure_from_the_learned_potentials": {"cell_angstrom": [10.5, 10.5, 29.0], "elements": "O O O O O O O O O Si O O Si Si O Si Si Si O O O O O O O Si O O O O O Si O O O O O O O O O O Si Si Si O Si O O O Si O O O Si Si O O Si Si Si O Si O Si Si O O Si O Si Si O Hf O O Hf Hf Hf O O Hf Hf O O O O Hf O O O O Hf Hf Hf Hf Hf O O O O Hf Hf O O O Hf O Hf O O O Hf Hf O O Hf O O Hf O Hf O O O Hf Hf O O O O O O Hf O O O O O O O O O O Ba O O Ba O O O Dy Ba Ba O Ba Ba Dy O O O", "tags": "01101110110101000101001000100111001000011100110111111101000100000100111121112212122111121122111111222112222212221121222222121221111122122212111111111111111111111", "positions_angstrom": [[2.528, 2.356, 7.573], [3.818, 8.676, 13.567], [9.078, 0.512, 10.288], [9.384, 2.866, 5.3], [2.719, 0.21, 10.895], [7.51, 2.105, 15.641], [8.024, 8.55, 16.484], [5.701, 1.542, 7.958], [4.186, 2.12, 10.097], [2.405, 9.296, 10.131], [9.777, 0.232, 5.569], [9.563, 7.352, 14.676], [1.121, 2.605, 8.347], [9.358, 8.713, 15.565], [4.651, 5.591, 5.03], [5.046, 5.304, 8.184], [5.757, 1.38, 6.345], [9.699, 9.66, 9.612], [10.267, 6.33, 7.385], [2.682, 2.42, 12.237], [6.161, 8.542, 7.687], [0.676, 4.146, 8.19], [3.822, 9.099, 9.275], [8.3, 8.687, 6.018], [2.06, 7.514, 8.171], [2.782, 2.344, 5.954], [7.366, 8.844, 12.644], [6.246, 7.569, 5.244], [6.214, 5.723, 7.152], [8.856, 8.471, 10.382], [0.824, 9.518, 9.742], [6.779, 3.442, 14.974], [2.756, 3.814, 5.266], [6.211, 10.37, 5.871], [6.818, 2.014, 10.33], [10.495, 1.789, 7.505], [9.468, 9.701, 8.024], [2.093, 6.323, 5.861], [4.251, 1.66, 5.732], [2.324, 8.206, 11.339], [1.439, 2.322, 9.892], [6.178, 8.65, 10.281], [6.706, 8.83, 6.19], [8.045, 3.649, 5.886], [2.883, 7.618, 12.816], [9.033, 9.94, 14.451], [3.29, 5.213, 5.849], [7.228, 6.58, 11.577], [10.288, 6.032, 12.403], [4.812, 6.641, 9.096], [7.639, 10.123, 13.622], [5.563, 4.03, 9.057], [7.649, 0.877, 12.578], [5.359, 2.697, 14.627], [1.117, 7.121, 6.899], [8.19, 1.562, 11.153], [1.428, 1.684, 5.305], [7.371, 4.934, 5.058], [9.78, 4.975, 8.151], [2.72, 1.831, 10.773], [6.162, 5.963, 5.547], [6.855, 2.518, 5.91], [9.676, 9.382, 6.453], [8.59, 4.231, 7.326], [10.389, 1.69, 5.873], [5.214, 8.246, 9.019], [3.717, 4.89, 7.379], [0.492, 8.458, 6.208], [7.449, 8.1, 11.156], [9.414, 5.241, 9.673], [5.583, 2.415, 9.328], [0.215, 6.394, 13.928], [3.627, 9.05, 23.97], [5.5, 1.13, 19.548], [1.805, 0.488, 18.115], [2.43, 3.01, 18.798], [1.878, 2.649, 23.54], [1.878, 7.898, 23.537], [2.762, 2.079, 17.003], [7.129, 6.609, 23.906], [0.076, 2.695, 19.94], [3.627, 5.234, 22.439], [5.378, 7.897, 23.538], [4.933, 2.064, 17.803], [8.82, 5.456, 18.171], [3.774, 0.707, 15.733], [7.186, 5.299, 20.281], [0.131, 10.484, 22.439], [6.887, 7.69, 19.404], [8.854, 2.882, 18.052], [0.125, 3.8, 23.963], [5.376, 9.364, 22.15], [1.799, 1.515, 19.913], [5.717, 1.094, 16.155], [5.352, 6.417, 19.83], [0.288, 9.634, 18.464], [7.293, 4.139, 18.208], [7.165, 0.038, 20.192], [0.128, 6.61, 23.906], [3.629, 1.36, 23.912], [1.878, 4.114, 22.148], [7.582, 9.258, 18.377], [3.796, 5.426, 17.293], [8.88, 9.368, 22.146], [1.88, 1.387, 21.958], [8.881, 6.639, 21.952], [8.878, 2.647, 23.533], [0.129, 9.052, 23.964], [8.852, 1.636, 19.698], [7.125, 3.798, 23.959], [5.374, 1.385, 21.952], [7.129, 1.358, 23.903], [8.804, 6.556, 19.82], [2.034, 6.595, 19.725], [5.378, 6.636, 21.954], [0.954, 2.63, 16.462], [5.376, 2.648, 23.533], [8.877, 4.117, 22.145], [8.883, 1.388, 21.95], [0.127, 5.233, 22.438], [1.88, 6.636, 21.955], [7.128, 10.482, 22.437], [0.145, 0.176, 20.279], [3.628, 3.801, 23.966], [1.854, 5.674, 17.943], [7.127, 5.234, 22.438], [3.628, 10.483, 22.444], [0.171, 5.693, 20.199], [4.171, 6.488, 15.739], [1.608, 8.386, 19.157], [3.596, 5.464, 20.421], [3.675, 0.566, 20.259], [1.881, 9.362, 22.146], [8.879, 7.9, 23.534], [6.939, 2.583, 19.638], [3.628, 6.609, 23.91], [0.128, 1.359, 23.91], [5.375, 4.115, 22.143], [9.35, 8.292, 19.074], [7.128, 9.05, 23.963], [5.407, 4.98, 18.438], [3.501, 6.208, 12.394], [3.435, 3.797, 16.293], [3.957, 7.197, 18.62], [2.89, 8.682, 16.2], [8.984, 0.238, 18.225], [0.169, 9.102, 16.43], [9.861, 2.545, 14.555], [7.524, 4.212, 13.754], [1.57, 7.375, 13.833], [5.954, 10.314, 17.818], [8.608, 4.928, 11.665], [2.985, 4.307, 13.923], [6.315, 6.823, 14.376], [0.486, 5.031, 14.717], [1.747, 5.919, 10.133], [4.528, 0.536, 12.934], [0.293, 4.012, 18.156], [6.383, 10.223, 14.636], [9.066, 2.796, 11.615], [6.727, 4.487, 16.239]]}, "structure_after_r2SCAN": {"cell_angstrom": [10.5, 10.5, 29.0], "elements": "O O O O O O O O O Si O O Si Si O Si Si Si O O O O O O O Si O O O O O Si O O O O O O O O O O Si Si Si O Si O O O Si O O O Si Si O O Si Si Si O Si O Si Si O O Si O Si Si O Hf O O Hf Hf Hf O O Hf Hf O O O O Hf O O O O Hf Hf Hf Hf Hf O O O O Hf Hf O O O Hf O Hf O O O Hf Hf O O Hf O O Hf O Hf O O O Hf Hf O O O O O O Hf O O O O O O O O O O Ba O O Ba O O O Dy Ba Ba O Ba Ba Dy O O O", "tags": "01101110110101000101001000100111001000011100110111111101000100000100111121112212122111121122111111222112222212221121222222121221111122122212111111111111111111111", "positions_angstrom": [[2.528, 2.356, 7.573], [4.124, 8.757, 13.268], [9.143, 0.463, 10.234], [9.384, 2.866, 5.3], [2.811, 0.207, 10.882], [8.066, 2.074, 15.368], [8.581, 8.606, 16.224], [5.701, 1.542, 7.958], [4.228, 2.168, 10.162], [2.481, 9.309, 10.095], [9.777, 0.232, 5.569], [10.016, 7.381, 14.428], [1.121, 2.605, 8.347], [9.889, 8.782, 15.276], [4.651, 5.591, 5.03], [5.046, 5.304, 8.184], [5.757, 1.38, 6.345], [9.803, 9.637, 9.575], [10.267, 6.33, 7.385], [2.65, 2.388, 12.278], [6.161, 8.542, 7.687], [0.676, 4.146, 8.19], [3.915, 9.102, 9.27], [8.3, 8.687, 6.018], [2.06, 7.514, 8.171], [2.782, 2.344, 5.954], [7.672, 8.921, 12.484], [6.246, 7.569, 5.244], [6.214, 5.723, 7.152], [9.032, 8.383, 10.29], [0.927, 9.589, 9.658], [7.332, 3.416, 14.743], [2.756, 3.814, 5.266], [6.211, 10.37, 5.871], [6.848, 1.967, 10.3], [10.495, 1.789, 7.505], [9.468, 9.701, 8.024], [2.093, 6.323, 5.861], [4.251, 1.66, 5.732], [2.358, 8.202, 11.27], [1.482, 2.311, 9.884], [6.314, 8.551, 10.256], [6.706, 8.83, 6.19], [8.045, 3.649, 5.886], [3.205, 7.636, 12.608], [9.49, 9.972, 14.152], [3.29, 5.213, 5.849], [7.488, 6.573, 11.638], [10.799, 5.854, 12.343], [4.824, 6.632, 9.096], [8.023, 10.165, 13.455], [5.57, 4.025, 9.042], [7.916, 0.98, 12.504], [5.919, 2.711, 14.336], [1.117, 7.121, 6.899], [8.313, 1.606, 11.016], [1.428, 1.684, 5.305], [7.371, 4.934, 5.058], [9.78, 4.975, 8.151], [2.741, 1.822, 10.801], [6.162, 5.963, 5.547], [6.855, 2.518, 5.91], [9.676, 9.382, 6.453], [8.59, 4.231, 7.326], [10.389, 1.69, 5.873], [5.28, 8.221, 9.034], [3.717, 4.89, 7.379], [0.492, 8.458, 6.208], [7.638, 8.057, 11.089], [9.43, 5.334, 9.634], [5.603, 2.416, 9.326], [0.685, 6.331, 13.855], [4.286, 9.149, 23.602], [6.124, 1.213, 19.236], [2.436, 0.569, 17.776], [3.037, 3.116, 18.42], [2.536, 2.748, 23.172], [2.537, 7.998, 23.17], [3.354, 2.135, 16.652], [7.788, 6.708, 23.538], [0.715, 2.804, 19.529], [4.286, 5.334, 22.072], [6.037, 7.997, 23.17], [5.514, 2.135, 17.525], [9.445, 5.558, 17.799], [4.337, 0.751, 15.432], [7.844, 5.382, 19.917], [0.79, 10.584, 22.071], [7.544, 7.784, 19.108], [9.476, 2.976, 17.687], [0.784, 3.899, 23.596], [6.035, 9.464, 21.782], [2.428, 1.627, 19.55], [6.273, 1.12, 15.903], [5.992, 6.527, 19.475], [0.912, 9.73, 18.109], [7.927, 4.218, 17.935], [7.827, 0.131, 19.86], [0.787, 6.71, 23.538], [4.288, 1.459, 23.544], [2.537, 4.213, 21.78], [8.21, 9.374, 18.113], [4.417, 5.457, 16.989], [9.539, 9.468, 21.778], [2.539, 1.486, 21.59], [9.54, 6.739, 21.584], [9.536, 2.746, 23.165], [0.788, 9.151, 23.596], [9.507, 1.742, 19.336], [7.784, 3.897, 23.591], [6.033, 1.485, 21.584], [7.788, 1.458, 23.535], [9.462, 6.642, 19.45], [2.665, 6.69, 19.368], [6.036, 6.736, 21.587], [1.558, 2.633, 16.072], [6.035, 2.747, 23.165], [9.536, 4.216, 21.777], [9.542, 1.488, 21.582], [0.786, 5.333, 22.07], [2.539, 6.735, 21.587], [7.787, 10.581, 22.069], [0.792, 0.277, 19.916], [4.287, 3.9, 23.598], [2.486, 5.771, 17.593], [7.786, 5.333, 22.07], [4.287, 10.582, 22.076], [0.819, 5.792, 19.836], [4.782, 6.515, 15.434], [2.25, 8.468, 18.736], [4.239, 5.56, 20.053], [4.303, 0.647, 19.915], [2.54, 9.462, 21.778], [9.538, 8.0, 23.166], [7.587, 2.661, 19.316], [4.286, 6.708, 23.542], [0.787, 1.458, 23.542], [6.034, 4.214, 21.776], [9.99, 8.401, 18.744], [7.787, 9.149, 23.595], [6.049, 5.086, 18.115], [3.801, 6.267, 12.045], [4.042, 3.857, 15.964], [4.602, 7.299, 18.271], [3.504, 8.713, 15.956], [9.617, 0.338, 17.871], [0.73, 9.182, 16.076], [10.478, 2.535, 14.175], [8.114, 4.222, 13.591], [2.053, 7.271, 13.771], [6.536, 10.37, 17.558], [8.942, 4.976, 11.655], [3.507, 4.41, 13.662], [7.09, 6.834, 14.432], [0.923, 5.042, 14.769], [1.937, 5.868, 10.066], [4.909, 0.572, 12.733], [0.913, 4.11, 17.679], [6.81, 10.167, 14.512], [9.23, 2.857, 11.277], [7.275, 4.474, 15.989]]}, "notes_on_the_results": {"known_limit": "Where our DFT code holds a lanthanide's 4f shell in the core, it uses pslibrary's PAW files with an added f projector. That projector was set by agreement with VASP, so a repeat in VASP isn't wholly independent. "}, "run_times": ["melt and quench of 2 cells with the learned potential PET-MAD, 64 runs (161 atoms): 2,192 to 5,043 s each on 4 vCPUs (AMD EPYC, Intel Xeon).", "r²SCAN relaxation in our DFT code, 128 runs (161 atoms): 113 to 1,314 s each on 16 vCPUs (AMD EPYC, Intel Xeon).", "HSE06 single point in our DFT code, 4 runs (161 atoms): 537 to 1,134 s each on 16 vCPUs (AMD EPYC, Intel Xeon)."]}